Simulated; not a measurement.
{"material": "amorphous La₂Si₂O₇ on InAlAs₂", "family": "amorphous insulators on silicon, germanium and other cubic channels", "design": {"channel": "InAlAs2", "host": "Si", "guest": "La", "share": 0.5, "nitrogen": 0}, "what": "one cell of amorphous La₂Si₂O₇", "formula": "La18O63Si18", "method": "Quenched from the melt with the learned potential PET-MAD, which also gave the vibrations, and relaxed with its cell in r²SCAN (our DFT code). The gap with vibrations is from one snapshot, so its difference from the gap at rest is noisy. A gap is at Γ. It passes over one filled level for every 20 anions, and up to as many empty ones that are spread over fewer than ten atoms. The optical permittivity is from r²SCAN in VASP.", "check_against_measurements": {"summary": "This method failed its check, against internal photoemission from one group on 12 channels and photoemission from seven groups on silicon. Between channels, a change in the insulator's conduction edge over the channel's valence edge was 0.68 eV off (root mean square), where 0.5 was allowed and predicting no change gives 0.70. A change of insulator was 0.69 eV off for electrons, against 0.64, and 0.87 for holes, against 0.92. Without silica, both were about twice as far off as predicting no change. Against internal photoemission, the conduction edges of insulators other than silica lay 0.5 eV too low on silicon, on average, and 0.5 eV too high on germanium. Barriers for holes were 0.7 eV too high on average, and Al₂O₃'s and HfO₂'s on silicon 0.9 to 2.3 eV too high. Nine of the alloy channels weren't compared, SiGe among them. The channel's gap, which the barrier for electrons subtracts, is unchecked, as are the density, the permittivity and the bonds.", "properties": {}}, "caveats": ["By our own rule, a cell is partly crystallised if its cations' strongest Bragg peak is over half a perfect crystal's. Glassy ones have 0.15 to 0.4 of it, and some lie between.", "The hybrid's gaps of these glasses can miss those of real films by about 2 eV either way. Silica's is 9.9 eV against a measured 8.9 (Afanas'ev and Stesmans, 2000)."], "quench_ps": 13.8, "partly_crystallised": false, "density_g_cm3": 4.428, "optical_permittivity_zz": 3.145, "gap_ev": {"r2scan": 4.515, "hse06": 5.571, "dielectric_dependent_pbe0": 6.921, "dielectric_dependent_pbe0_with_vibrations": 7.013}, "cations": {"La": {"anions_around": 7.278, "median_bond_angstrom": 2.505}, "Si": {"anions_around": 4.0, "median_bond_angstrom": 1.633}}, "largest_force_left_ev_angstrom": 0.044, "structure_from_learned_potential": {"lattice_angstrom": [[11.44, 0.0, 0.0], [0.0, 11.44, 0.0], [0.0, 0.0, 11.44]], "sites_fractional": [["La", 0.6504, 0.834, 0.6223], ["O", 0.2633, 0.4297, 0.4471], ["O", 0.3821, 0.1787, 0.0919], ["Si", 0.2249, 0.1655, 0.6263], ["La", 0.2099, 0.8621, 0.5216], ["Si", 0.6498, 0.0507, 0.1634], ["Si", 0.3649, 0.3376, 0.492], ["La", 0.9158, 0.457, 0.8796], ["O", 0.9411, 0.8264, 0.1315], ["O", 0.3937, 0.8234, 0.3724], ["O", 0.2373, 0.9454, 0.1491], ["Si", 0.4875, 0.1764, 0.9986], ["O", 0.8704, 0.3754, 0.4352], ["O", 0.4314, 0.1156, 0.8831], ["O", 0.3107, 0.5408, 0.6932], ["Si", 0.7459, 0.132, 0.5336], ["Si", 0.5716, 0.4444, 0.6286], ["O", 0.8828, 0.948, 0.95], ["La", 0.2586, 0.5388, 0.9121], ["Si", 0.0845, 0.3161, 0.0827], ["O", 0.8905, 0.8769, 0.7334], ["O", 0.9647, 0.2318, 0.8203], ["O", 0.1387, 0.3799, 0.8085], ["O", 0.5263, 0.9574, 0.5344], ["Si", 0.8346, 0.3723, 0.5711], ["La", 0.0115, 0.1986, 0.3794], ["O", 0.5933, 0.7082, 0.4643], ["O", 0.054, 0.7455, 0.6448], ["Si", 0.9469, 0.8331, 0.6113], ["La", 0.1054, 0.5362, 0.6324], ["La", 0.3268, 0.3681, 0.1941], ["O", 0.9574, 0.3705, 0.0634], ["O", 0.1238, 0.2147, 0.9803], ["O", 0.3937, 0.5441, 0.0664], ["La", 0.0232, 0.6136, 0.1586], ["La", 0.6344, 0.3269, 0.342], ["O", 0.7864, 0.0082, 0.1537], ["La", 0.2638, 0.0316, 0.9702], ["O", 0.6167, 0.1855, 0.5095], ["O", 0.4855, 0.4107, 0.5212], ["La", 0.7741, 0.608, 0.3954], ["O", 0.5435, 0.5761, 0.6733], ["O", 0.2786, 0.894, 0.8065], ["O", 0.4041, 0.8588, 0.9873], ["O", 0.1716, 0.6954, 0.0279], ["Si", 0.1021, 0.2496, 0.8389], ["Si", 0.626, 0.3196, 0.8527], ["O", 0.7314, 0.7894, 0.2877], ["O", 0.0782, 0.5937, 0.8171], ["O", 0.0408, 0.0344, 0.2629], ["O", 0.7156, 0.4925, 0.2471], ["O", 0.6038, 0.1039, 0.0407], ["Si", 0.2644, 0.5663, 0.3926], ["O", 0.5721, 0.9331, 0.199], ["O", 0.7157, 0.8175, 0.0597], ["Si", 0.6406, 0.8043, 0.1825], ["La", 0.842, 0.0761, 0.8006], ["O", 0.4115, 0.6998, 0.8155], ["O", 0.1767, 0.4219, 0.0564], ["O", 0.8183, 0.2355, 0.6102], ["O", 0.6728, 0.1915, 0.8214], ["O", 0.399, 0.2556, 0.3841], ["O", 0.1845, 0.1556, 0.7669], ["O", 0.0106, 0.9325, 0.5304], ["O", 0.3025, 0.0514, 0.6001], ["O", 0.117, 0.2043, 0.5474], ["Si", 0.4055, 0.8435, 0.8467], ["O", 0.4043, 0.5988, 0.387], ["La", 0.0203, 0.7689, 0.8889], ["La", 0.9154, 0.8783, 0.3387], ["O", 0.5455, 0.7035, 0.1703], ["La", 0.5984, 0.5176, 0.083], ["O", 0.5511, 0.3534, 0.7332], ["La", 0.4516, 0.038, 0.3718], ["O", 0.1963, 0.6471, 0.4819], ["O", 0.1338, 0.8354, 0.3229], ["O", 0.7278, 0.0303, 0.6327], ["Si", 0.4124, 0.6347, 0.6885], ["O", 0.2189, 0.5616, 0.261], ["O", 0.1168, 0.2723, 0.2129], ["Si", 0.165, 0.9642, 0.2694], ["O", 0.3266, 0.2715, 0.6123], ["O", 0.9442, 0.664, 0.3282], ["O", 0.2444, 0.0279, 0.3687], ["O", 0.621, 0.1388, 0.2666], ["O", 0.8395, 0.7779, 0.5335], ["O", 0.7081, 0.4256, 0.8914], ["O", 0.9125, 0.4486, 0.6581], ["La", 0.503, 0.0956, 0.6869], ["O", 0.8273, 0.0983, 0.4244], ["O", 0.7013, 0.4396, 0.5701], ["La", 0.3364, 0.7406, 0.1514], ["O", 0.5289, 0.3092, 0.9591], ["O", 0.4038, 0.7315, 0.5832], ["Si", 0.8361, 0.8968, 0.0708], ["O", 0.5202, 0.377, 0.1969], ["O", 0.5176, 0.8988, 0.7766], ["Si", 0.4561, 0.72, 0.444], ["O", 0.9137, 0.6276, 0.9811]]}, "structure_after_r2scan": {"lattice_angstrom": [[11.297, 0.241, 0.212], [0.241, 11.422, 0.022], [0.212, 0.022, 11.674]], "sites_fractional": [["La", 0.6474, 0.8314, 0.621], ["O", 0.2654, 0.4344, 0.4499], ["O", 0.3769, 0.1826, 0.093], ["Si", 0.2238, 0.1676, 0.627], ["La", 0.2038, 0.8643, 0.5185], ["Si", 0.6469, 0.0501, 0.1633], ["Si", 0.3678, 0.3401, 0.4965], ["La", 0.9165, 0.4653, 0.877], ["O", 0.9501, 0.8282, 0.1311], ["O", 0.3944, 0.8279, 0.3787], ["O", 0.2461, 0.9444, 0.1567], ["Si", 0.4851, 0.1783, 0.9987], ["O", 0.8829, 0.3742, 0.4404], ["O", 0.4322, 0.1142, 0.8889], ["O", 0.3142, 0.5345, 0.6901], ["Si", 0.7469, 0.1357, 0.5397], ["Si", 0.5718, 0.4444, 0.6286], ["O", 0.8978, 0.9507, 0.9492], ["La", 0.265, 0.5277, 0.91], ["Si", 0.0838, 0.3189, 0.083], ["O", 0.8794, 0.8712, 0.7327], ["O", 0.9605, 0.2318, 0.827], ["O", 0.1332, 0.379, 0.8159], ["O", 0.534, 0.9619, 0.5323], ["Si", 0.8411, 0.3713, 0.5736], ["La", 0.0174, 0.1923, 0.3843], ["O", 0.5948, 0.7067, 0.4657], ["O", 0.0564, 0.7488, 0.6454], ["Si", 0.9415, 0.8314, 0.6109], ["La", 0.1104, 0.5345, 0.6311], ["La", 0.3257, 0.3657, 0.199], ["O", 0.9587, 0.3845, 0.0608], ["O", 0.121, 0.2153, 0.9812], ["O", 0.3995, 0.5418, 0.0631], ["La", 0.0239, 0.6122, 0.1456], ["La", 0.637, 0.318, 0.3446], ["O", 0.788, 0.0098, 0.1514], ["La", 0.2615, 0.0351, 0.9826], ["O", 0.6162, 0.1954, 0.5218], ["O", 0.4861, 0.4123, 0.5255], ["La", 0.7782, 0.6018, 0.391], ["O", 0.5442, 0.5789, 0.6717], ["O", 0.2539, 0.894, 0.8226], ["O", 0.4, 0.8542, 0.9808], ["O", 0.1789, 0.6887, 0.0203], ["Si", 0.0987, 0.2479, 0.8421], ["Si", 0.6227, 0.3207, 0.8523], ["O", 0.731, 0.7843, 0.2805], ["O", 0.0885, 0.5946, 0.8117], ["O", 0.035, 0.0318, 0.2599], ["O", 0.7148, 0.4847, 0.254], ["O", 0.6046, 0.1097, 0.0446], ["Si", 0.2669, 0.57, 0.3913], ["O", 0.5706, 0.9321, 0.1929], ["O", 0.7273, 0.8221, 0.056], ["Si", 0.6458, 0.8031, 0.1746], ["La", 0.8434, 0.0758, 0.798], ["O", 0.3949, 0.6989, 0.8093], ["O", 0.1818, 0.4188, 0.0599], ["O", 0.8231, 0.2345, 0.613], ["O", 0.6695, 0.1899, 0.822], ["O", 0.4034, 0.2563, 0.3904], ["O", 0.1858, 0.1556, 0.7668], ["O", 0.9999, 0.9332, 0.5302], ["O", 0.3036, 0.0513, 0.5953], ["O", 0.114, 0.21, 0.5543], ["Si", 0.3885, 0.8415, 0.844], ["O", 0.408, 0.6016, 0.3859], ["La", 0.0367, 0.7742, 0.8768], ["La", 0.9137, 0.8738, 0.3355], ["O", 0.5535, 0.7028, 0.158], ["La", 0.6023, 0.5068, 0.0879], ["O", 0.5496, 0.3587, 0.7361], ["La", 0.4469, 0.036, 0.3773], ["O", 0.1931, 0.6508, 0.4802], ["O", 0.1361, 0.8368, 0.3266], ["O", 0.7278, 0.0316, 0.6343], ["Si", 0.4074, 0.6343, 0.6852], ["O", 0.226, 0.5629, 0.262], ["O", 0.1098, 0.272, 0.2105], ["Si", 0.1639, 0.9646, 0.2719], ["O", 0.3253, 0.2727, 0.6139], ["O", 0.9466, 0.6615, 0.3188], ["O", 0.2311, 0.0359, 0.3696], ["O", 0.6142, 0.1318, 0.2707], ["O", 0.8413, 0.7714, 0.5336], ["O", 0.7066, 0.4215, 0.8919], ["O", 0.9152, 0.4479, 0.6581], ["La", 0.5001, 0.0983, 0.6888], ["O", 0.8248, 0.1066, 0.4247], ["O", 0.7045, 0.4389, 0.5705], ["La", 0.3392, 0.7344, 0.1424], ["O", 0.5211, 0.3116, 0.9575], ["O", 0.3962, 0.7304, 0.5812], ["Si", 0.8459, 0.9002, 0.0683], ["O", 0.522, 0.3695, 0.2004], ["O", 0.496, 0.8969, 0.7664], ["Si", 0.4565, 0.7199, 0.4452], ["O", 0.9202, 0.6346, 0.9746]]}, "run_times": ["r²SCAN and HSE06 on the channel's crystal in our DFT code (8 atoms): 322 s on 16 vCPUs (Intel Xeon).", "melt, quench and vibrations of the glass with PET-MAD, 6 runs (99 atoms): 2,179 to 2,580 s each on 4 vCPUs (AMD EPYC).", "r²SCAN relaxation of the glass in our DFT code, 6 runs (99 atoms): 121 to 336 s each on 16 vCPUs (AMD EPYC, Intel Xeon).", "levels of the glass in our DFT code, once with HSE06 and twice with dielectric-dependent PBE0, 6 runs (99 atoms): 197 to 767 s each on 16 vCPUs (AMD EPYC, Intel Xeon).", "melt and quench of the insulator on the channel with PET-MAD, 10 runs (243 atoms): 858 to 1,588 s each on 16 vCPUs (AMD EPYC, Intel Xeon).", "r²SCAN relaxation of the stack in our DFT code, 10 runs (243 atoms): 388 to 1,106 s each on 16 vCPUs (AMD EPYC, Intel Xeon)."]}